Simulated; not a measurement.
{"formula": "CoNi2", "space_group": "Pm", "property": "orbital make-up of the electronic states", "method": {"name": "r²SCAN, with Löwdin's projections of the states", "program": "our DFT code", "known_error": "In our tests on 61 crystals, our DFT code and VASP agreed within 0.05 eV on a centre and 1 point on a share nine times in ten, but another choice of orbitals often changes a share by 10 to 60% of itself, and typically moves a centre by 0.1 eV, or by 0.3 for an early metal's d and 0.7 for a metal's p."}, "notes": ["Our DFT code projects the states on free atoms' orbitals, made orthogonal by Löwdin's method, and our own script averages over energy, so counts and shares are approximate.", "A shell's centre is the mean energy of the middle 80% of its filled states, over all its element's atoms, and its marks are the means around their 10% and 90% points. Its count includes its share of the bonds, so a formally empty shell has one too.", "Energies are from the Fermi level, and states are counted down to −12 eV. A shell may have gaps between its marks, so its centre is a mean and needn't be a level. Weight in a distant band can pull a mark far out, and the centre too.", "Densities of states are of both spins, and are converged to about 5%, except beside narrow peaks and in dips. Those at the Fermi level are averaged over about 0.1 eV, so beside a steep edge they take in its tail.", "The rest of the states lies in shells that aren't named, such as most elements' outer s, or in no orbital, as between the atoms. Most metals' empty p shells aren't projected on, so their neighbours' counts and shares take in part of that weight.", "The remaining notes are on the crystal's structure and ground state.", "r²SCAN puts the magnetic metals Cr, Fe and Co too low in energy beside many of their compounds, so one that has been made can seem unstable, most of all where that element is among its competing phases.", "r²SCAN can give a metal moments that are too large, or that the real one lacks, and can choose the wrong order."], "structure": {"cell": {"a": 4.289, "b": 2.456, "c": 6.205, "beta": 103.66}, "sites": [["Co", "1a", 0, 0, 0], ["Co", "1b", 0.2784, 0.5, 0.3272], ["Ni", "1a", 0.2221, 0, 0.6625], ["Ni", "1a", 0.7785, 0, 0.3302], ["Ni", "1b", 0.4992, 0.5, 0.997], ["Ni", "1b", 0.7227, 0.5, 0.6646]], "relaxed_in": "r²SCAN", "starting_structure": "a calculated one from the Alexandria database"}, "values": {"filled_shells": {"Co 3d": {"electrons_per_atom": 7.7, "centre_eV": -2.99, "lower_mark_eV": -5.1, "upper_mark_eV": -0.9}, "Ni 3d": {"electrons_per_atom": 8.8, "centre_eV": -2.45, "lower_mark_eV": -4.5, "upper_mark_eV": -0.9}}, "states_at_the_fermi_level_per_eV_per_atom": 1.14, "mean_states_per_eV_per_atom_in_ranges_from_the_fermi_level": {"−1.5 to 0 eV": 1.46, "−0.3 to 0 eV": 1.04, "0 to 0.3 eV": 1.12, "0 to 1.5 eV": 0.88}, "shares_at_the_fermi_level_percent": {"Ni 3d": 61, "Co 3d": 31, "the rest": 9}, "states_at_the_fermi_level_per_eV_per_atom_of_its_element": {"Co 3d": 1.05, "Ni 3d": 1.04}}, "ground_state": {"method": "r²SCAN", "program": "our DFT code", "energy_above_hull_meV_per_atom": 37, "magnetic_order": "ferromagnetic"}, "notes_on_the_results": {"notes": ["Within 1.5 eV of the Fermi level the density of states, per eV and atom and averaged over about 0.1 eV, is highest (3.22) at −1.40 eV. Within 1.5 eV of the Fermi level it is lowest (0.35) at the upper end of that range.", "The remaining notes are on the crystal's structure and ground state.", "Another structure of this formula, one from Alexandria in space group Immm, lies 31 meV per atom below the crystal."]}, "run_times": {"this_property": ["Our DFT code, r²SCAN single point with density of states (6 atoms, 756 k-points, 4,752-point k-mesh for the density of states, spin-polarised): 81 s on 16 vCPUs (AMD EPYC)."]}}